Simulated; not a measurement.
{"material": "amorphous Ti₈₅Ge₁₀Si₅ oxide", "family": "optical oxide films and glasses", "design": {"base": "Ti", "second": "Si", "second_percent": 5, "third": "Ge", "third_percent": 10, "fourth": null, "fourth_percent": 0}, "nominal_atomic_percent": {"Ge": 3.33, "O": 66.67, "Si": 1.67, "Ti": 28.33}, "method": "One cell of this glass, which learned potentials quenched from the melt and DFT then relaxed. One cell's values scatter about the glass's. Springs kept the hot anions from pairing. So fast a quench leaves more disorder than a real glass has, and the composition may really crystallise or unmix. VASP then calculated the cells in r²SCAN+rVV10 at one k-point, without spin. A cell counts as relaxed if no force is over 0.15 eV/Å. A learned potential proposes how the ions follow a strain or a field, and directions in which it slides are pinned. That can leave one cell's modulus a fifth too high. The moduli are Voigt's averages, an upper bound. Neighbours are counted within 1.32 times the cation's usual distance to its three nearest anions, and their means are over the cations. The mean bond length averages each kind of bond's median. The formation energy is from the elements' crystals and molecules, whose runs had their own cutoff and k-meshes, with no correction. The electrons' responses are plain r²SCAN's. The spectrum is of independent electrons on a finer mesh, with the empty bands raised by HSE06's shift. Tauc's line is fitted where α is 30,000 to 200,000 per cm, and no gap is given where it ends well below the cells' lowest transitions. The index is at 633 nm, from ε∞ in a finite field, with that spectrum's dispersion.", "check_against_measurements": {"summary": "Against measurements on dense films and bulk glasses of oxides and oxynitrides, this method's mean error, and its root-mean-square error in a change, were: density 1% low and 5% (45 cases); Young's modulus 18% low and 21% (29 cases); index 1% high and 3% (34 cases); dielectric constant κ 3% low and 37% (76 cases); Tauc gap 13% low and 23% (31 cases, and 1 with no value). Over amorphous materials of all sorts, they were 1% high and 2% for 50 bond lengths, and 1% high and 13% for 53 coordination numbers. No formation energy or thermal conductivity was compared.", "properties": {"density": {"bar": "met", "least_change_taken_as_resolved": "12%"}, "Young's modulus": {"bar": "missed, with an error in a change of 21% (23% among films), against a bar of 11% and 64% for predicting no change", "least_change_taken_as_resolved": "26%"}, "refractive index": {"bar": "missed, with an error in a change of 4.1% among films, against a bar of 3.5% and 19% for predicting no change", "least_change_taken_as_resolved": "7%"}, "dielectric constant κ": {"bar": "missed, with an error in a change of 37% (45% among films), against a bar of 15% and 90% for predicting no change", "least_change_taken_as_resolved": "57%"}, "Tauc gap": {"bar": "missed, with an error in a change of 23%, against a bar of 9% and 39% for predicting no change", "least_change_taken_as_resolved": "26%"}, "mean bond length": {"bar": "missed, with an error in a change of 2.7% among films, against a bar of 2% and 22% for predicting no change", "least_change_taken_as_resolved": "4%"}, "mean coordination number": {"bar": "missed, with an error in a change of 13% (15% among films), against a bar of 10% and 69% for predicting no change", "least_change_taken_as_resolved": "17%"}}}, "atoms_in_the_cell": {"Ge": 4, "O": 68, "Si": 1, "Ti": 29}, "density_g_per_cm3": 3.87, "youngs_modulus_gpa": 89.547, "mean_coordination": 5.588, "mean_bond_length_angstrom": 1.93, "formation_energy_ev_per_atom": -3.072, "bulk_modulus_gpa": 86.897, "shear_modulus_gpa": 33.709, "failures": [], "structure_from_the_learned_potential": {"cubic_cell_side_angstrom": 10.601, "positions_angstrom": {"Ge": [[7.776, 9.393, 7.311], [4.244, 9.264, 6.636], [0.672, 3.769, 2.221], [10.297, 6.813, 4.876]], "O": [[1.039, 0.937, 5.984], [3.655, 5.865, 6.959], [5.13, 7.874, 6.029], [8.238, 0.414, 6.452], [0.722, 7.412, 3.57], [9.386, 0.004, 2.691], [7.359, 2.405, 8.223], [6.783, 0.298, 0.893], [9.579, 1.13, 8.846], [4.524, 8.642, 2.928], [7.691, 8.876, 5.537], [1.982, 8.442, 1.885], [6.065, 6.806, 4.099], [4.596, 0.522, 2.73], [0.804, 5.976, 8.277], [5.217, 10.17, 5.442], [4.4, 9.766, 8.286], [3.867, 3.149, 2.223], [0.373, 8.368, 9.753], [5.222, 3.761, 0.392], [5.079, 4.501, 4.93], [3.427, 0.882, 0.772], [8.781, 6.758, 4.046], [1.082, 3.1, 4.719], [7.051, 7.886, 7.933], [1.261, 3.398, 8.082], [4.956, 4.015, 8.243], [3.611, 1.726, 4.869], [7.853, 2.683, 0.167], [1.269, 1.319, 9.542], [9.081, 6.076, 7.336], [5.531, 1.496, 9.931], [1.015, 10.241, 7.994], [9.817, 4.104, 3.101], [3.141, 6.621, 4.306], [0.017, 5.188, 5.496], [6.414, 8.564, 10.419], [7.263, 4.904, 9.563], [8.963, 5.771, 1.261], [2.298, 3.387, 0.251], [1.301, 2.135, 2.472], [9.025, 1.784, 4.595], [4.239, 9.156, 0.465], [0.878, 5.995, 0.366], [3.031, 5.214, 9.612], [0.245, 7.741, 6.288], [9.648, 8.395, 1.733], [5.126, 6.512, 9.074], [7.034, 8.315, 2.43], [8.928, 10.22, 0.005], [9.8, 2.883, 6.833], [0.785, 10.501, 0.91], [6.479, 6.415, 0.962], [2.622, 9.178, 6.049], [7.122, 4.686, 2.871], [6.316, 2.142, 5.549], [1.95, 4.947, 2.449], [10.553, 3.535, 0.628], [1.931, 10.454, 3.353], [3.891, 6.37, 1.528], [10.334, 9.624, 4.656], [6.141, 2.328, 3.049], [6.971, 10.388, 8.648], [9.442, 9.158, 7.815], [9.786, 4.331, 9.195], [8.033, 3.963, 5.454], [7.038, 10.409, 3.655], [8.867, 7.067, 9.685]], "Si": [[4.119, 5.425, 8.431]], "Ti": [[1.773, 1.532, 0.66], [0.403, 9.372, 2.804], [7.909, 2.265, 6.507], [8.656, 10.587, 4.555], [7.916, 1.043, 9.803], [5.367, 7.783, 1.34], [5.256, 1.107, 4.356], [1.908, 1.537, 4.377], [6.205, 8.604, 4.385], [8.022, 9.829, 1.709], [10.117, 7.208, 0.436], [3.382, 9.808, 2.035], [0.539, 1.742, 7.783], [9.89, 3.45, 4.77], [7.678, 6.336, 2.604], [5.385, 10.172, 9.8], [6.162, 3.375, 9.369], [6.554, 3.736, 4.306], [10.322, 4.744, 7.381], [10.037, 7.386, 8.148], [2.398, 6.763, 2.702], [6.844, 6.96, 9.464], [4.516, 6.171, 5.342], [8.732, 4.299, 0.052], [1.147, 4.583, 9.803], [5.07, 2.012, 1.489], [0.899, 9.603, 6.331], [0.067, 10.24, 9.759], [3.641, 4.507, 0.994]]}}, "structure_relaxed_by_dft": {"cubic_cell_side_angstrom": 10.624, "positions_angstrom": {"Ge": [[7.828, 9.405, 7.309], [4.251, 9.276, 6.613], [0.663, 3.818, 2.223], [10.326, 6.825, 4.884]], "O": [[0.992, 0.914, 6.015], [3.669, 5.865, 6.949], [5.148, 7.892, 5.986], [8.301, 0.411, 6.467], [0.731, 7.436, 3.579], [9.445, 0.008, 2.698], [7.363, 2.376, 8.248], [6.846, 0.244, 0.821], [9.632, 1.109, 8.85], [4.549, 8.668, 2.911], [7.7, 8.923, 5.519], [2.011, 8.486, 1.902], [6.086, 6.824, 4.056], [4.628, 0.522, 2.76], [0.797, 5.98, 8.285], [5.209, 10.185, 5.397], [4.46, 9.777, 8.257], [3.882, 3.248, 2.275], [0.349, 8.376, 9.789], [5.2, 3.74, 0.379], [5.136, 4.513, 4.949], [3.389, 0.967, 0.872], [8.803, 6.773, 4.053], [1.053, 3.093, 4.788], [7.087, 7.899, 7.922], [1.249, 3.413, 8.13], [4.949, 3.99, 8.261], [3.58, 1.76, 4.904], [7.865, 2.669, 0.146], [1.285, 1.351, 9.59], [9.091, 6.085, 7.374], [5.507, 1.461, 9.935], [1.07, 10.264, 8.053], [9.843, 4.151, 3.132], [3.174, 6.638, 4.3], [10.616, 5.196, 5.526], [6.4, 8.535, 10.401], [7.251, 4.89, 9.594], [8.959, 5.788, 1.258], [2.277, 3.441, 0.315], [1.285, 2.18, 2.517], [9.027, 1.796, 4.6], [4.259, 9.256, 0.459], [0.855, 6.005, 0.351], [3.031, 5.207, 9.61], [0.267, 7.735, 6.302], [9.684, 8.418, 1.745], [5.148, 6.496, 9.055], [7.056, 8.32, 2.4], [9.008, 10.242, 0.011], [9.822, 2.884, 6.869], [0.817, 10.525, 0.929], [6.461, 6.406, 0.976], [2.609, 9.208, 6.065], [7.159, 4.677, 2.89], [6.349, 2.125, 5.567], [1.93, 5.005, 2.465], [10.556, 3.532, 0.635], [1.92, 10.498, 3.37], [3.872, 6.416, 1.496], [10.357, 9.633, 4.68], [6.125, 2.333, 3.078], [7.046, 10.396, 8.669], [9.515, 9.166, 7.775], [9.791, 4.348, 9.228], [8.053, 3.96, 5.5], [7.106, 10.402, 3.601], [8.873, 7.079, 9.702]], "Si": [[4.126, 5.413, 8.426]], "Ti": [[1.719, 1.564, 0.701], [0.419, 9.395, 2.836], [7.936, 2.248, 6.532], [8.687, 10.599, 4.559], [7.974, 1.016, 9.832], [5.388, 7.803, 1.308], [5.211, 1.149, 4.4], [1.87, 1.543, 4.407], [6.219, 8.638, 4.344], [8.074, 9.839, 1.721], [10.114, 7.207, 0.451], [3.403, 9.857, 2.026], [0.546, 1.738, 7.822], [9.888, 3.456, 4.785], [7.676, 6.346, 2.632], [5.426, 10.196, 9.786], [6.161, 3.334, 9.381], [6.594, 3.732, 4.326], [10.324, 4.746, 7.4], [10.071, 7.385, 8.179], [2.405, 6.802, 2.708], [6.864, 6.956, 9.446], [4.536, 6.182, 5.339], [8.721, 4.305, 0.051], [1.142, 4.575, 9.821], [5.014, 2.061, 1.545], [0.875, 9.611, 6.39], [0.113, 10.252, 9.794], [3.657, 4.563, 0.976]]}}, "run_times": ["melt and quench on the learned potential PET-MAD-S 1.6 (with VASP's single points, to correct its pressure), 6 runs (99 to 102 atoms): 9,361 to 9,831 s each on 4 vCPUs (AMD EPYC).", "r²SCAN+rVV10 relaxation in VASP, 6 runs (99 to 102 atoms): 711 to 10,071 s each on 16 vCPUs (AMD EPYC, Intel Xeon).", "r²SCAN response to a field in VASP, 4 runs (99 atoms): 983 to 4,799 s each on 16 vCPUs (AMD EPYC, Intel Xeon).", "r²SCAN+rVV10 force constants in VASP, 4 runs (99 atoms): 1,344 to 2,490 s each on 16 vCPUs (AMD EPYC, Intel Xeon).", "r²SCAN+rVV10 elastic constants in VASP, 6 runs (99 to 102 atoms): 1,773 to 4,278 s each on 16 vCPUs (AMD EPYC, Intel Xeon).", "HSE06 levels in VASP, 4 runs (99 atoms): 169 to 359 s each on 16 vCPUs (AMD EPYC, Intel Xeon).", "r²SCAN optical spectrum in VASP, 4 runs (99 atoms): 633 to 1,227 s each on 16 vCPUs (AMD EPYC, Intel Xeon)."]}